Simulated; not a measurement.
{"formula": "Nb2Se3", "space_group": "P2_1/m", "property": "electric field gradients and quadrupole couplings", "method": {"name": "r²SCAN+rVV10", "program": "dft", "known_error": "In our tests on 74 crystals, none a known magnet or with a U, 83 quadrupole couplings lay typically 10% from the measured ones, but small ones can be far off, and in four salts with nearly degenerate d orbitals Fe's Mössbauer splittings were mostly 1.6 to 3 times too large."}, "notes": ["The gradients are for atoms at rest. Vzz is the tensor's principal value of largest size. A coupling is the size of eQVzz/h, for the isotope's tabulated quadrupole moment Q (Stone, IAEA, INDC(NDS)-0833, 2021). A site's number counts its element's sites in the structure's order.", "The gradients are those of the magnetic state, whose order, uneven filling of the orbitals or slight distortion can give a site a gradient or an asymmetry that the structure's symmetry forbids. Where it makes a site's atoms differ, the largest is given. An NQR line leaves out the hyperfine field of that order, which would split it.", "The remaining notes are on the crystal's structure and ground state.", "A crystal with this formula and space group has been made, but this one began from another, predicted structure, and needn't have the same arrangement of atoms."], "caution": "Some of these results are doubtful; see the notes after them.", "values": {"sites": {"Nb1": {"Vzz_1e21_V_per_m2": 9.85, "asymmetry": 0.16, "Vzz_axis": "at 18° to its shortest bond (to Se)", "isotope": "93Nb", "quadrupole_coupling_size_MHz": 76.2, "highest_NQR_line_MHz": 12.7}, "Nb2": {"Vzz_1e21_V_per_m2": -2.79, "asymmetry": 0.81, "Vzz_axis": "at 61° to its shortest bond (to Se)", "isotope": "93Nb", "quadrupole_coupling_size_MHz": 21.6, "highest_NQR_line_MHz": 3.4}, "Se1": {"Vzz_1e21_V_per_m2": -7.17, "asymmetry": 0.06}, "Se2": {"Vzz_1e21_V_per_m2": -3.85, "asymmetry": 0.4}, "Se3": {"Vzz_1e21_V_per_m2": -3.74, "asymmetry": 0.96}}}, "structure": {"cell": {"a": 7.589, "b": 3.413, "c": 8.839, "beta": 106.26}, "sites": [["Nb", "2e", 0.0323, 0.25, 0.3832], ["Nb", "2e", 0.6259, 0.25, 0.1277], ["Se", "2e", 0.0944, 0.25, 0.8507], ["Se", "2e", 0.6136, 0.25, 0.836], ["Se", "2e", 0.7278, 0.25, 0.4602]], "relaxed_in": "r²SCAN+rVV10", "starting_structure": "a calculated one from the Alexandria database"}, "ground_state": {"method": "r²SCAN+rVV10", "program": "dft", "energy_above_hull_meV_per_atom": 81, "magnetic_order": "ferromagnetic", "kind_of_order_is_decided_in_this_method": false}, "notes_on_the_results": {"notes": ["By Löwdin's projections, Nb1's d orbitals hold 4.17 electrons, and dxy + dx²−y² − (dxz + dyz)/2 − dz² is −0.02, with z along the axis of Vzz; Nb2's d orbitals hold 4.19 electrons, and dxy + dx²−y² − (dxz + dyz)/2 − dz² is −0.03, with z along the axis of Vzz. These counts move charge from anions to cations, so they compare only between sites with like neighbours, and to about 0.03 electron. A positive imbalance makes Vzz more positive, but uneven p orbitals, which aren't counted, often outweigh it.", "At Se1, Se2 and Se3, a coarser mesh of k-points may change the gradient by up to a quarter, or by 0.04 × 10²¹ V/m² where it is small.", "Where the asymmetry is near 1, Vzz's sign and axis say little.", "The remaining notes are on the crystal's structure and ground state.", "Another structure of this formula, a measured one (COD 2107255) in space group P2_1/m too but with its atoms arranged differently, lies 52 meV per atom below the crystal.", "The magnetic order is undecided, since the lowest states are too close to rank with confidence. DFT often gives a metal weak moments that the real one lacks, so this one's may not be real."]}, "run_times": {"this_property": ["r²SCAN+rVV10 single point with electric field gradients, 2 runs (10 atoms, spin-polarised): 83 s (840 k-points) and 3.3 min (1,820 k-points) on 16 vCPUs (AMD EPYC).", "r²SCAN+rVV10 single point (10 atoms, 384 k-points, spin-polarised): 55 s on 16 vCPUs (AMD EPYC).", "Together these used 90 vCPU-minutes."]}}